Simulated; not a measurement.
{"formula": "Y5Cu2In", "space_group": "I4/mcm", "property": "Bader charges", "method": {"name": "r²SCAN, with Bader's analysis of an all-electron density by linearised augmented plane waves (LAPW), on the structure that was relaxed by PAW", "program": "The DFT code, after a first analysis in the DFT code", "known_error": "LAPW is used since a first analysis by PAW showed a very flat density between the atoms. There a small change of the density can create, remove or multiply the electrons outside the atoms, and the DFT code warns that even a small error or strain can change an atom's charge by over 1 e. We give no figure for LAPW's own error, and these values are for one functional, one volume and one k-mesh, and for its default basis. A larger basis can still change or remove a faint maximum."}, "notes": ["A Bader charge is not an oxidation state: in a salt it's usually smaller, and in an alloy it also counts how the atoms share the space.", "Our own script averages the atoms' charges, and gives any maximum of the density on a bond between two like atoms of a non-metal or metalloid to those atoms.", "Electrons between the atoms, as in an electride, count as an atom's unless the density has a maximum there."], "caution": "The crystal's structure or ground state is in some doubt; see the notes after the results.", "structure": {"cell": {"a": 7.885, "c": 13.231}, "sites": [["Y", "4c", 0, 0, 0], ["Y", "16l", 0.1589, 0.6589, 0.14], ["Cu", "8h", 0.3744, 0.8744, 0], ["In", "4a", 0, 0, 0.25]], "relaxed_in": "r²SCAN", "starting_structure": "a calculated one from the Alexandria database"}, "values": {"mean_charges_e": {"Y": 1.33, "Cu": -1.99, "In": -2.52}, "mean_basin_volumes_Å3": {"Y": 20.0, "Cu": 29.6, "In": 44.9}, "electrons_outside_the_atoms_per_formula_unit": 0.13}, "ground_state": {"method": "r²SCAN", "program": "dft", "energy_above_hull_meV_per_atom": 27, "magnetic_order": "ferromagnetic", "kind_of_order_is_decided_in_this_method": false}, "notes_on_the_results": {"notes": ["The density has maxima away from the nuclei, whose 0.13 electrons per formula unit belong to no atom.", "Those maxima are faint: on the way to a nearby nucleus the density falls by at most 0.75%. The charges of a formula unit's atoms add up to the electrons outside the atoms, and so depend on them too.", "No other run in this record confirms LAPW's figures.", "The LAPW run was spin-polarised, and its cell of 16 atoms ended with an absolute magnetisation of 3.80 μB, for the first analysis's 3.74. Its warning lost_moment compares with the moments that it began with.", "The remaining notes are on the crystal's structure and ground state.", "The magnetic order is undecided, since the lowest states are too close to rank with confidence. DFT often gives a metal weak moments that the real one lacks, so this one's may not be real."]}, "run_times": {"this_property": ["r²SCAN single point with Bader charges (16 atoms, 245 k-points, spin-polarised): 34 s on 16 vCPUs (AMD EPYC).", "r²SCAN all-electron LAPW single point with Bader charges (16 atoms, 245 k-points, spin-polarised): 15 min on 4 vCPUs (Intel Xeon).", "Together these used 70 vCPU-minutes."]}}